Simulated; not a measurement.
{"formula": "Fe4(P4O13)(PO4)(P2O7)", "space_group": "P-1", "property": "band gap", "method": {"name": "HSE06, without phonons or spin–orbit coupling", "program": "dft", "known_error": "In our tests on 44 magnetic insulators of 3d metals, HSE06 missed the measured gap, mostly an edge of absorption, by 0.7 eV on average, and was usually too wide."}, "notes": ["HSE06 can hold up moments and open a false gap in a compound that is really a metal, as many with one d electron or a mixed valence are.", "Coordinates of k are in the reciprocal axes of the conventional cell.", "The remaining notes are on the crystal's structure and ground state.", "r²SCAN+U can choose the wrong magnetic order, or give one to a crystal that really has none."], "caution": "The crystal's structure or ground state is in some doubt; see the notes after the results.", "structure": {"cell": {"a": 10.224, "b": 10.208, "c": 10.637, "alpha": 108.47, "beta": 111.65, "gamma": 104.99}, "sites": [["Fe", "2i", -0.0009, 0.4046, 0.2373], ["Fe", "2i", 0.0138, 0.168, 0.3864], ["Fe", "2i", 0.4861, 0.3268, 0.9124], ["Fe", "2i", 0.5011, 0.1206, 0.4234], ["P", "2i", 0.2284, 0.6772, 0.615], ["P", "2i", 0.2426, 0.4653, 0.7416], ["P", "2i", 0.249, 0.1083, 0.9751], ["P", "2i", 0.2522, 0.0376, 0.5484], ["P", "2i", 0.2652, 0.2755, 0.2653], ["P", "2i", 0.3041, 0.5584, 0.2373], ["P", "2i", 0.3096, 0.8768, 0.0656], ["O", "2i", 0.1121, 0.0005, 0.8219], ["O", "2i", 0.118, 0.7152, 0.6742], ["O", "2i", 0.1289, 0.4843, 0.1634], ["O", "2i", 0.1326, 0.4946, 0.7984], ["O", "2i", 0.133, 0.2808, 0.2976], ["O", "2i", 0.1377, 0.7776, 0.9614], ["O", "2i", 0.1358, 0.8997, 0.5399], ["O", "2i", 0.1402, 0.5617, 0.4509], ["O", "2i", 0.1464, 0.0617, 0.4219], ["O", "2i", 0.165, 0.3245, 0.5924], ["O", "2i", 0.183, 0.1567, 0.0897], ["O", "2i", 0.3148, 0.6065, 0.7146], ["O", "2i", 0.338, 0.1722, 0.705], ["O", "2i", 0.3517, 0.9365, 0.2314], ["O", "2i", 0.3495, 0.0255, 0.0362], ["O", "2i", 0.3531, 0.253, 0.9924], ["O", "2i", 0.3565, 0.5738, 0.1264], ["O", "2i", 0.36, 0.4362, 0.2857], ["O", "2i", 0.3602, 0.8205, 0.6557], ["O", "2i", 0.3739, 1.0007, 0.5083], ["O", "2i", 0.3815, 0.7047, 0.3817], ["O", "2i", 0.3752, 0.2318, 0.3605], ["O", "2i", 0.3846, 0.4746, 0.8692], ["O", "2i", 0.4132, 0.8051, 0.0335]], "relaxed_in": "r²SCAN+U (U = 2.5 eV on Fe)", "starting_structure": "a calculated one from the Materials Project"}, "values": {"band_gap_eV": 0.42, "gap_type": "direct", "valence_top_at": "zone-boundary point k = (0, 0.5, 0)", "conduction_bottom_at": "zone-boundary point k = (0, 0.5, 0)", "least_direct_gap_eV": 0.42, "sizes_of_the_largest_moments_within_atomic_spheres_μB": {"Fe": 4.06, "O": 0.5}}, "ground_state": {"method": "r²SCAN+U", "program": "dft", "energy_above_hull_meV_per_atom": 29, "band_gap_eV": 0.07, "magnetic_order": "ferrimagnetic", "kind_of_order_is_decided_in_this_method": false}, "notes_on_the_results": {"notes": ["Both edges belong to the minority spin.", "The valence bands are as high at the zone-boundary point k = (0.5, 0.5, −0.5), to within 0.01 eV.", "The conduction bands are as low at the zone-boundary point k = (0.5, 0, −0.5), to within 0.01 eV.", "The remaining notes are on the crystal's structure and ground state.", "The magnetic order is undecided, since the lowest states are too close to rank with confidence.", "In its magnetic order, a distortion shifts atoms by up to 0.10 Å, which is averaged out in the structure that is given."]}, "run_times": {"this_property": ["HSE06 single point with band energies, 3 runs (70 atoms, 8 k-points, spin-polarised): from 2.5 min to 7.0 min (both of those: bands at 6 k-points) on 32 vCPUs, summing to 16 min.", "PBEsol+U single point, 2 runs (70 atoms, 8 k-points, spin-polarised): 33 to 48 s each on 16 vCPUs (Intel Xeon).", "PBEsol+U search for the lowest filling of the orbitals (70 atoms, 8 k-points, spin-polarised, light settings): 3.4 min on 16 vCPUs (Intel Xeon).", "Together these used 9.9 vCPU-hours."]}}